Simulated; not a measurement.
{"formula": "Fr3PdF5", "space_group": "P4/mbm", "property": "band gap", "method": {"name": "HSE06, without phonons or spin–orbit coupling, but for the values that name the coupling", "program": "dft", "known_error": "We have no test on such crystals, and in our tests on nine compounds of Pd, Pt or Ir without moments, none an oxide, fluoride or chloride, HSE06 missed the measured gap by 0.3 eV on average, either way."}, "notes": ["If this gap lies between the filled and the empty d levels of Pd, excitations within that shell can absorb light far below it.", "The change that spin–orbit coupling makes to the gap is from HSE06 made self-consistent with it.", "The remaining notes are on the crystal's structure and ground state.", "Nearly all the compounds of Fr from which the hull is built are copies of like elements' compounds, so a missing competing phase is likelier than usual."], "structure": {"cell": {"a": 8.075, "c": 6.746}, "sites": [["Fr", "2a", 0, 0, 0], ["Fr", "4h", 0.1779, 0.6779, 0.5], ["Pd", "2d", 0, 0.5, 0], ["F", "2b", 0, 0, 0.5], ["F", "8k", 0.3757, 0.8757, 0.2019]], "relaxed_in": "r²SCAN", "starting_structure": "a guess, made by putting other elements into another crystal's structure, with its cell estimated from like compounds, by learned potentials and a fit to DFT's volumes"}, "values": {"band_gap_eV": 4.68, "gap_type": "indirect", "valence_top_at": "A", "conduction_bottom_at": "R", "least_direct_gap_eV": 4.72, "least_direct_gap_at": "A", "band_gap_with_spin_orbit_eV": 4.55, "gap_type_with_spin_orbit": "indirect, but nearly direct", "least_direct_gap_with_spin_orbit_eV": 4.58}, "ground_state": {"method": "r²SCAN", "program": "dft", "energy_above_hull_meV_per_atom": 0, "band_gap_eV": 2.76, "band_gap_with_spin_orbit_eV": 2.65, "magnetic_order": "none"}, "run_times": {"this_property": ["HSE06 single point with band energies, 2 runs (18 atoms): 17 s (8 k-points, bands at 2 k-points) and 23 s (16 k-points, bands at 1 k-point) on 32 vCPUs (Intel Xeon).", "HSE06+SOC single point with band energies (18 atoms, 8 k-points, bands at 2 k-points): 18 min on 32 vCPUs (Intel Xeon).", "Together these used 10 vCPU-hours."]}}